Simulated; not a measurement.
{"formula": "Ca5Sn2P6", "space_group": "Pbam", "property": "elastic stiffness", "method": {"name": "r²SCAN, from the stresses under strains of about 1% with the atoms relaxed, at 0 K", "program": "dft", "known_error": "In our tests of r²SCAN on semiconductors and insulators without moments, the bulk modulus was typically 6% from the measured one (167 crystals), and the shear modulus 4%, mostly too high (57)."}, "notes": ["The constants are the independent ones, in Voigt's notation, with x along a and y in the plane of a and b.", "The first three moduli are a polycrystal's, as Hill's means of Reuss's and Voigt's bounds, and they give the sound speeds and the Debye temperature. The hydrostatic bulk modulus is a single crystal's, in the limit of zero pressure. The minimum conductivity is Cahill's estimate of what vibrations alone would carry in the same solid fully disordered, at high temperature, and isn't the crystal's.", "An elastically stable crystal can still have unstable vibrations.", "The values leave out spin–orbit coupling."], "caution": "Some of these results are doubtful; see the notes after them.", "values": {"bulk_modulus_GPa": 54.6, "shear_modulus_GPa": 26.2, "young_modulus_GPa": 67.7, "poisson_ratio": 0.29, "elastically_stable": true, "elastic_constants_GPa": {"C11": 80.5, "C12": 57.1, "C13": 27.5, "C22": 71.2, "C23": 25.9, "C33": 121, "C44": 24.7, "C55": 28.2, "C66": 45.1}, "density_g_per_cm3": 3.34, "hydrostatic_bulk_modulus_GPa": 54.3, "bulk_modulus_bounds_GPa": [54.3, 54.9], "shear_modulus_bounds_GPa": [21.9, 30.4], "universal_anisotropy_index": 2.0, "bulk_over_shear_modulus": 2.09, "young_moduli_along_x_y_z_GPa": [34.3, 30.3, 111], "linear_compressibilities_along_x_y_z_per_TPa": [4.66, 8.35, 5.4], "longitudinal_sound_speed_km_per_s": 5.18, "transverse_sound_speed_km_per_s": 2.8, "mean_sound_speed_km_per_s": 3.13, "debye_temperature_K": 323, "minimum_lattice_thermal_conductivity_W_per_m_K": 0.72}, "structure": {"cell": {"a": 11.554, "b": 13.368, "c": 4.018}, "sites": [["Ca", "2a", 0, 0, 0], ["Ca", "4g", 0.1196, 0.2385, 0], ["Ca", "4g", 0.125, 0.57, 0], ["Sn", "4h", 0.2162, 0.8946, 0.5], ["P", "4g", 0.1305, 0.803, 0], ["P", "4h", 0.0694, 0.3871, 0.5], ["P", "4h", 0.1699, 0.0786, 0.5]], "relaxed_in": "r²SCAN", "starting_structure": "a calculated one from the Open Quantum Materials Database"}, "ground_state": {"method": "r²SCAN", "program": "dft", "energy_above_hull_meV_per_atom": 2, "magnetic_order": "none"}, "notes_on_the_results": {"notes": ["The crystal is so anisotropic that its polycrystal's shear modulus, and what follows from that, is only a rough guide.", "The remaining notes are on the crystal's structure and ground state.", "At its size, the gap in r²SCAN is typically 20 to 40% too narrow, by our tests, and can be under half the real one."]}, "run_times": {"this_property": ["r²SCAN relaxation in a fixed cell for the elastic constants, 7 runs (26 atoms, 90 k-points): from 31 s (3 steps) to 67 s (6 steps) on 16 vCPUs, summing to 5.7 min.", "r²SCAN single point for the elastic constants (26 atoms, 90 k-points): 18 s on 16 vCPUs (AMD EPYC).", "Together these used 96 vCPU-minutes."]}}